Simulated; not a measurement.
{"molecule": "CH2=CHCN", "what": "The cross section and rate for the ionisation of acrylonitrile by electrons, with its polarisability, in the gas", "formula": "C3H3N", "smiles": "C=CC#N", "about": "Each species is calculated as one molecule in vacuum, in its lowest form found. Molecules are chosen to fill series, and some have never been made.", "series": ["The ions of the nitriles XCN, in the gas"], "method": {"structure": "The lowest form found of the neutral, a singlet, from starts that the learned potential OrbMol-v2 proposed. It was relaxed in ωB97X-D3(BJ), in PySCF.", "cross_section": "The binary-encounter-Bethe (BEB) model of Kim and Rudd (Phys. Rev. A 50, 3954), a formula with no fitted constant, on the binding and kinetic energies of Hartree–Fock orbitals from PySCF 2.15.1. Those are in def2-TZVP. The level with the largest share (100%) of the orbital that ωB97X-D3(BJ)'s ion lacks is moved to ωB97M-V's vertical ionisation energy, as is any that lies above that, and the others keep Hartree–Fock's energies, which are often too deep. The rates depend strongly on those levels, so they're rougher than the peak. It's the total over all the ions that a collision gives, but leaves out excitation followed by autoionisation. Orbitals of like energies are listed together.", "on_G₀W₀'s_levels": "The same sum, on ωB97X-D3(BJ)'s orbitals in that basis, with their binding energies from PySCF's G₀W₀ (density-fitted, by analytic continuation), and with no level moved. Each estimates a band of the photoelectron spectrum, without spin–orbit coupling, though beyond about 20 eV a real band often breaks up into satellites. Levels that DFT puts deeper than 40 eV only keep DFT's energies, and are marked so. A level's make-up is Löwdin's, in the free atoms' orbitals.", "dipole_and_polarisability": "ωB97M-V without its VV10 term, in PySCF, with all electrons in x2c-TZVPPall and diffuse functions. The polarisability is the electronic part alone, from the dipole in small static fields."}, "checks_against_measurements": ["On 13 measured peak cross sections of main-group molecules (etchants, CO2 and halides of Si, Ga, Ge and Sn), BEB on Hartree–Fock's levels is off by a mean of 1.54 Å² (20.6%), and it misses the limits that were set beforehand (20% in values, 50% in their differences, and 85% of those with the right sign). Its mean signed error is -9.8%, and its largest is 3.71 Å². Its differences between related molecules are 38% off, and 10 of the 11 that are clearly not zero have the right sign. On those 13, BEB on G₀W₀'s levels is off by 22.7%, and misses the limits too. On 7 more (alcohols, oxides of nitrogen and C2H2), which are too few to judge, the two are off by 12.5% and 20.6%, or 16.1% and 19.5% with a rough value for SiMe4.", "The rates, and the cross sections away from the peak, aren't checked.", "On 240 measured photoelectron bands up to 20 eV, of 50 small closed-shell molecules with no metal (matched in order), G₀W₀ is off by a mean of 0.24 eV (1.6%) and at most 1.0 eV, which passes the limit of 3% that was set beforehand. On 58 measured first bands of closed shells, many with heavy atoms, G₀W₀ is off by a mean of 0.15 eV (1.3%) and at most 0.5 eV, which passes the limit of 3% that was set beforehand. Radicals' aren't checked.", "On 16 measured polarisabilities (of hydrides, halides, three metallocenes and OsO4), ωB97M-V is off by a mean of 0.31 Å³ (3.6%), which passes the limit of 6% that was set beforehand, as do its trends. Its mean signed error is -2.2%, and its largest is 0.93 Å³. Its differences between related molecules are 11% off, and 23 of the 23 that are clearly not zero have the right sign."], "vertical_ionisation_energy_eV": {"ωB97M-V": 10.85, "PBE0-D3(BJ)": 10.78, "r²SCAN-D4": 10.71, "B2GP-PLYP-D3(BJ)": 11.0, "CCSD(T)": 11.16}, "Hartree–Fock_orbitals_[binding_eV,kinetic_eV,electrons]": [[10.9, 32.4, 2, "moved to the ionisation energy"], [12.9, 37.9, 2], [14.2, 31.8, 2], [15.1, 47.1, 2], [16.0, 38.3, 2], [18.0, 35.4, 2], [19.8, 31.9, 2], [24.1, 39.7, 2], [30.0, 43.3, 2], [33.4, 59.9, 2], [307.1, 435.8, 6], [423.8, 602.1, 2]], "BEB_cross_section_Å²": {"12 eV": 0.124, "15 eV": 0.632, "20 eV": 2.05, "30 eV": 4.44, "50 eV": 6.64, "70 eV": 7.24, "100 eV": 7.19, "200 eV": 5.85, "500 eV": 3.5, "1000 eV": 2.14}, "its_peak": {"eV": 81, "Å²": 7.29}, "BEB_rate_coefficient_for_Maxwellian_electrons_m³_per_s": {"kT = 2 eV": {"value": 9.6e-17, "with_the_methods'_highest_and_lowest_ionisation_energies": [8.5e-17, 1e-16]}, "kT = 3 eV": {"value": 9.5e-16, "with_the_methods'_highest_and_lowest_ionisation_energies": [8.8e-16, 9.9e-16]}, "kT = 5 eV": {"value": 7.3e-15, "with_the_methods'_highest_and_lowest_ionisation_energies": [7e-15, 7.5e-15]}, "kT = 10 eV": {"value": 4.4e-14, "with_the_methods'_highest_and_lowest_ionisation_energies": [4.3e-14, 4.4e-14]}}, "on_G₀W₀'s_levels": {"G₀W₀_levels_[binding_eV,kinetic_eV,electrons,make-up]": [[11.1, 35.2, 2, "71% C 2p, 27% N 2p"], [12.7, 39.9, 2, "51% N 2p, 43% C 2p"], [13.4, 53.0, 2, "60% N 2p, 23% N 2s"], [13.8, 32.7, 2, "68% C 2p, 27% N 2p"], [14.9, 34.0, 2, "48% C 2p, 37% H 1s"], [16.7, 36.5, 2, "70% C 2p, 20% H 1s"], [18.3, 31.6, 2, "64% C 2p, 21% H 1s"], [21.6, 40.8, 2, "42% C 2p, 35% C 2s"], [26.1, 44.7, 2, "56% C 2s, 25% C 2p"], [28.6, 60.5, 2, "40% N 2s, 34% C 2s"], [280.9, 435.3, 6, "99% C 1s", "DFT's"], [392.3, 601.4, 2, "99% N 1s", "DFT's"]], "BEB_cross_section_Å²": {"12 eV": 0.0892, "15 eV": 0.697, "20 eV": 2.34, "30 eV": 4.96, "50 eV": 7.31, "70 eV": 7.91, "100 eV": 7.82, "200 eV": 6.33, "500 eV": 3.77, "1000 eV": 2.3}, "its_peak": {"eV": 80, "Å²": 7.95}, "BEB_rate_coefficient_for_Maxwellian_electrons_m³_per_s": {"kT = 2 eV": 9.9e-17, "kT = 3 eV": 1e-15, "kT = 5 eV": 8.1e-15, "kT = 10 eV": 4.8e-14}, "agreement": "Its first level, at 11.08 eV, is 2% above ωB97M-V's vertical ionisation energy. Its peak is 9% above that on Hartree–Fock's levels, and its rate at kT = 3 eV is 8% above theirs."}, "in_ωB97M-V": {"dipole_moment_D": 4.04, "mean_polarisability_Å³": 6.29}, "atoms_in_ωB97X-D3(BJ)_Å": "C 0.000 0.000 0.000; C 0.958 0.378 0.839; C 2.252 -0.248 0.853; N 3.292 -0.739 0.876; H 0.156 -0.801 -0.713; H -0.967 0.489 0.010; H 0.809 1.178 1.556", "run_times": ["ωB97X-D3(BJ) relaxations of a neutral species, with its vibrations, and its single points in four functionals and with spin–orbit coupling, and its ions at that structure, its Hartree–Fock orbitals and its dipole in small fields, in PySCF (7 atoms): 217 s on 4 vCPUs (AMD EPYC).", "ωB97X-D3(BJ) single points of a neutral and its cation, with the neutral's Hartree–Fock orbitals and G0W0 levels, in PySCF (7 atoms): 16 s on 4 vCPUs (AMD EPYC)."]}